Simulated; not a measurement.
{"formula": "Ca5Sn2As", "space_group": "I4/mcm", "property": "Mössbauer parameters", "of": {"nucleus": "119Sn"}, "method": {"name": "r²SCAN", "program": "dft", "known_error": "In our tests its isomer shifts missed 27 measured ones by 0.12 mm/s on average, and its splittings were typically a quarter off, and too large for tin(II)."}, "notes": ["The parameters are for atoms at rest. Velocities are for the γ ray of 23.87 keV. The splitting has the sign of eQVzz, for the excited level's tabulated quadrupole moment Q of −132 mb (Stone, IAEA, INDC(NDS)-0833, 2021).", "The hyperfine field rests on the calculated magnetic order, leaves out its orbital and dipolar parts, and isn't given as a value. At Sb in Pd₂MnSb it was 15% too large (Phys. Rev. C 13, OSTI 7362589).", "The isomer shift is against CaSnO₃ or SnO₂, from the density at the nucleus by a straight line that is fitted to the measured shifts of 27 sites. How well it ranks similar crystals hasn't been tested.", "Spin–orbit coupling is left out, which can move the gradients at and beside Sn. In our tests it moved some heavy elements' by next to nothing, and Bi's in Bi₂Se₃ by over half.", "The gradients are those of the magnetic state, whose order, uneven filling of the orbitals or slight distortion can give a site a gradient or an asymmetry that the structure's symmetry forbids."], "caution": "The crystal's structure or ground state is in some doubt; see the notes after the results.", "structure": {"cell": {"a": 8.015, "c": 14.829}, "sites": [["Ca", "4c", 0, 0, 0], ["Ca", "16l", 0.17, 0.67, 0.1485], ["Sn", "8h", 0.3729, 0.8729, 0], ["As", "4a", 0, 0, 0.25]], "relaxed_in": "r²SCAN", "starting_structure": "a guess, made by putting other elements into a known structure and scaling its cell"}, "values": {"sites": {"Sn": {"isomer_shift_mm_per_s": 1.85, "quadrupole_splitting_mm_per_s": -1.73, "Vzz_1e21_V_per_m2": 20.3, "asymmetry": 0.41, "Vzz_axis": "at right angles to c (towards a neighbouring Sn)", "contact_hyperfine_field_T": null}}}, "ground_state": {"method": "r²SCAN", "program": "dft", "energy_above_hull_meV_per_atom": 93, "magnetic_order": "ferromagnetic", "kind_of_order_is_decided_in_this_method": false}, "notes_on_the_results": {"notes": ["At Sn the calculation gives a contact hyperfine field of +3.9 T, counted as positive along the crystal's net spin moment.", "By Löwdin's projections, Sn's valence shell holds 1.39 s and 3.48 p electrons, of which the p orbital along the axis of Vzz holds 0.91 electrons, and the two across it 1.29 each on average. These counts move charge from anions to cations, so they compare only between sites with like neighbours, and to about 0.03 electron. In our tests such counts followed large changes of a gradient, but not always those of about 10%. In a few test crystals an s electron was worth about +3.6 mm/s of shift, and a p electron −0.4.", "The remaining notes are on the crystal's structure and ground state.", "The magnetic order is undecided, since a rougher run with opposed spins, which are slight within the atomic spheres, ended near or below parallel spins and wasn't followed up. DFT often gives a metal weak moments that the real one lacks, so this one's may not be real."]}, "run_times": {"this_property": ["r²SCAN single point with electric field gradients, 2 runs (16 atoms, spin-polarised): 57 s (200 k-points) and 67 s (432 k-points) on 16 vCPUs (AMD EPYC).", "r²SCAN single point (16 atoms, 200 k-points, spin-polarised): 46 s on 16 vCPUs (AMD EPYC).", "Together these used 45 vCPU-minutes."]}}